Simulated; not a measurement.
{"formula": "Rb4ScPu3Se8", "space_group": "R-3m", "property": "relaxed structure and formation energy", "method": {"name": "r²SCAN+rVV10", "program": "dft", "known_error": "On compounds of Pa to Cm in our tests, with or without rVV10, it missed over 50 measured formation enthalpies by 0.07 to 0.08 eV per atom and 147 volumes by 2.2% on average."}, "notes": ["A learned potential took the relaxation's first steps, and DFT finished it. No distortion of lower symmetry was looked for, except any that an order of spins or orbitals brings, so the crystal may be unstable against one.", "The values with spin–orbit coupling rest on a further run, with no atom moved and the spins started along c. All the others leave it out. With Pa to Cm we haven't tested the coupling's effect on the formation energy against measurement, and it can differ much between functionals and between programs.", "The hull is built from a list of measured and predicted phases of these elements, in the same method. Most of those were relaxed by a learned potential and then loosely by DFT, which in a few left the potential's cell as it was.", "In our tests the cohesive energies of 22 transition metals missed by 0.4 eV per atom on average, and a compound carries its elements' errors in proportion.", "In our tests the cohesive energies of Th to Cm missed by up to 1 eV per atom.", "The density takes Pu's mass number as 244.", "A label such as Rb1 counts that element's sites, in the structure's order.", "The formation energy is relative to bcc Rb, hcp Sc (ferromagnetic in r²SCAN+rVV10, unlike the real metal; the moments lower that metal by about 40 meV per Sc atom), distorted δ-Pu (not its usual form, antiferromagnetic in r²SCAN+rVV10, unlike the real metal) and trigonal Se.", "Our list of phases has no other structure of this formula, so none was compared.", "A partly filled 5f shell has several states in r²SCAN, and a calculation can end in one that is up to 0.1 eV per atom above the lowest, with another gap and another ranking of the magnetic orders.", "The moments on plutonium are the spins alone, without the orbital moment, which opposes the spin and is usually as large or larger. The real moments on plutonium, and their order, may be quite different, or they may vanish. With five 5f electrons plutonium's real moment is about 1 μB at most, and with six it is zero, so a larger spin here doesn't mean a larger real moment.", "Plutonium has no stable isotope, so this crystal is radioactive.", "Whether the band gap is direct is left open, since the calculated cell is nearly 4 copies of a smaller one, whose bands it folds together. r²SCAN puts the filled 5f levels of plutonium too high and the empty ones too low, so the real gap may be much wider than r²SCAN's.", "With spin–orbit coupling a gap in r²SCAN+rVV10 is usually too narrow, so it needn't be nearer the real one than the gap without.", "r²SCAN+rVV10 can choose the wrong magnetic order, or give one to a crystal that really has none."], "caution": "Some of these results are doubtful; see the notes after them.", "structure": {"cell": {"a": 8.479, "c": 23.584}, "sites": [["Rb", "3a", 0, 0, 0], ["Rb", "9e", 0.5, 0, 0], ["Sc", "3b", 0, 0, 0.5], ["Pu", "9d", 0.5, 0, 0.5], ["Se", "6c", 0, 0, 0.2342], ["Se", "18h", 0.1589, 0.8411, 0.5647]], "relaxed_in": "r²SCAN+rVV10", "before_relaxation": {"source": "a calculated one from the Alexandria database", "space_group": "R-3m", "cell": {"a": 8.505, "c": 23.83}, "sites": [["Rb", "3a", 0, 0, 0], ["Rb", "9e", 0.5, 0, 0], ["Sc", "3b", 0, 0, 0.5], ["Pu", "9d", 0.5, 0, 0.5], ["Se", "6c", 0, 0, 0.2319], ["Se", "18h", 0.16, 0.84, 0.5637]]}}, "values": {"formation_energy_eV_per_atom": -1.827, "energy_above_hull_meV_per_atom": 5, "cohesive_energy_eV_per_atom": 4.34, "band_gap_eV": 0.75, "density_g_per_cm3": 5.94, "volume_Å3_per_atom": 30.59, "magnetic_order": "ferromagnetic", "kind_of_order_is_decided_in_this_method": false, "net_moment_μB_per_formula_unit": 15.0, "formation_energy_with_spin_orbit_eV_per_atom": -1.813, "band_gap_with_spin_orbit_eV": 0.64, "dimensions_of_bonding": 3, "is_polar": false, "nearest_neighbours_Å": {"Sc–Se": 2.79, "Pu–Se": 2.92, "Rb–Se": 3.38}, "neighbours": {"Rb1": "6 Se at 3.51 Å [RbSe₆ octahedron, angles 78 to 102°]", "Rb2": "6 Se (2 at 3.38 and 4 at 3.39 Å) [RbSe₆ octahedron, angles 73 to 107°]", "Sc": "6 Se at 2.79 Å [ScSe₆ octahedron]", "Pu": "6 Se (2 at 2.92 and 4 at 2.93 Å) [PuSe₆ octahedron, angles 82 to 98°]", "Se1": "3 Pu at 2.92 Å and 3 Rb at 3.38 Å", "Se2": "1 Sc at 2.79 Å, 2 Pu at 2.93 Å and 3 Rb (2 at 3.39 and 1 at 3.51 Å)"}, "lowest_mixture_of_other_formulas": [{"formula": "RbPuSe2", "space_group": "R-3m", "share_of_atoms": 0.75, "formation_energy_eV_per_atom": -1.82, "structure_is_by_analogy": true}, {"formula": "RbScSe2", "space_group": "R-3m", "share_of_atoms": 0.25, "formation_energy_eV_per_atom": -1.867, "structure_is_by_analogy": true}], "energy_above_that_mixture_meV_per_atom": 5}, "notes_on_the_results": {"notes": ["Through its 6 Se, Sc shares edges with 6 Pu. Through its 6 Se, Pu shares edges with 2 Sc and 4 Pu. That count leaves out Rb.", "The magnetic order is undecided, since the lowest states are too close to rank with confidence."]}, "run_times": {"relaxation_and_ground_state": ["The learned potential PET-OMat, first guess at the structure, which DFT may not use (16 atoms): 9 s on 4 vCPUs (Intel Xeon).", "r²SCAN+rVV10 single point (16 atoms, 25 k-points, spin-polarised): 2.6 min on 4 vCPUs (Intel Xeon).", "r²SCAN+rVV10 single point, 11 runs (spin-polarised): from 34 s (16 atoms, 4×4×4 k-mesh, light settings) to 11 min (64 atoms, 16 k-points, light settings) on 16 vCPUs, summing to 27 min.", "r²SCAN+rVV10 relaxation (16 atoms, 50 k-points, spin-polarised, 5 steps): 4.0 min on 16 vCPUs (AMD EPYC).", "r²SCAN+rVV10 single point with band energies, 3 runs (16 atoms, spin-polarised): from 53 s (3×3×3 k-mesh, bands at 14 k-points) to 1.7 min (98 k-points, bands at 12 k-points) on 16 vCPUs (Intel Xeon), summing to 3.9 min.", "r²SCAN+rVV10+SOC single point with band energies, 2 runs (16 atoms, 3×3×3 k-mesh): 5.3 min (bands at 14 k-points) and 19 min (with a search for the band edges over many further k-points) on 16 vCPUs (Intel Xeon).", "Together these used 16 vCPU-hours."]}}